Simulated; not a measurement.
{"formula": "In6WO12", "space_group": "R-3", "property": "phonon spectrum", "method": {"name": "harmonic phonons by finite displacements in r²SCAN", "program": "The DFT code for the forces and phonopy 4.13 for the interpolation, with our own scripts for the force constants and sums", "known_error": "In our tests of r²SCAN on insulators without moments, the highest optical frequency at Γ, without any longitudinal shift, was typically 1.3% from the measured one (91 crystals) and the entropy at 298 K 1.2% (62), with nine in ten within about 6 and 4%, but one soft polar mode was 30% too low."}, "notes": ["The force constants are from frozen waves at 4 distinct wavevectors, on a superlattice that is at least 12 Å across.", "The LO–TO splitting is from Born charges and ε∞ found by perturbation theory with r²SCAN.", "The sums over the modes are given whether or not the crystal survives to each temperature, and leave out anharmonicity and thermal expansion.", "An instability between the calculated wavevectors could be missed, as could a weak one to a uniform strain.", "The Debye temperature is that of a Debye spectrum with the same mean frequency, and can lie far from the usual one, which rests on the sound waves.", "The dispersion's lines are in the reciprocal axes of the conventional cell, and run from Γ up to the wave that doubles the primitive cell. A point with * is interpolated, which is least sure for the lowest branches, and can make a real mode imaginary. At ζ = 0 the longitudinal modes have their shift for that direction.", "Wavevectors q are in the reciprocal axes of the conventional cell. After ≡ comes the shortest equivalent one.", "The values leave out spin–orbit coupling.", "The remaining notes are on the crystal's structure and ground state.", "The gap in r²SCAN is typically 20 to 30% too narrow, by our tests."], "values": {"has_imaginary_modes": false, "highest_frequency_cm-1": 821, "optical_frequencies_at_gamma_cm-1": [93, 93, 97, 97, 100, 122, 129, 136, 136, 140, 140, 169, 175, 175, 181, 194, 202, 202, 228, 235, 245, 245, 266, 266, 300, 305, 305, 343, 344, 344, 355, 355, 383, 407, 412, 412, 454, 454, 458, 490, 494, 494, 510, 573, 573, 576, 576, 599, 599, 625, 626, 681, 681, 819], "frequencies_at_zone_boundary_cm-1": {"q = (1/2, 0, 1/2)": [53, 76, 78, 80, 92, 96, 98, 106, 118, 125, 129, 141, 141, 150, 159, 174, 178, 182, 196, 213, 216, 231, 245, 252, 255, 255, 266, 284, 316, 327, 344, 351, 360, 370, 389, 395, 408, 409, 425, 429, 452, 465, 489, 497, 520, 528, 553, 567, 590, 590, 612, 621, 632, 663, 680, 704, 820], "q = (0, 1/2, 1) ≡ (1/2, 1/2, 0)": [61, 75, 77, 85, 97, 103, 108, 112, 114, 126, 132, 132, 144, 149, 157, 161, 182, 186, 206, 207, 211, 216, 231, 248, 253, 257, 279, 309, 324, 329, 338, 344, 350, 354, 369, 384, 416, 423, 425, 439, 460, 465, 484, 486, 502, 536, 542, 558, 597, 606, 606, 636, 640, 661, 673, 707, 820], "q = (0, 0, 3/2) ≡ (0, 1, 1/2)": [66, 66, 69, 88, 98, 108, 108, 115, 115, 131, 131, 138, 138, 140, 156, 156, 175, 182, 182, 202, 213, 216, 252, 252, 266, 269, 269, 294, 294, 336, 336, 338, 343, 349, 349, 395, 417, 421, 421, 449, 463, 463, 464, 464, 500, 557, 557, 572, 574, 574, 620, 647, 664, 664, 685, 685, 820]}, "dispersion_cm-1": {"(ζ, 0, 0)": {"ζ = 0": [0, 0, 0, 93, 97, 97, 99, 110, 122, 129, 136, 140, 140, 169, 169, 175, 181, 194, 202, 202, 214, 228, 235, 245, 246, 266, 266, 300, 305, 343, 343, 343, 345, 355, 383, 398, 407, 412, 412, 454, 454, 458, 490, 494, 510, 537, 573, 576, 576, 592, 599, 625, 626, 681, 681, 699, 819], "ζ = 3/4*": [66, 73, 78, 86, 96, 103, 107, 113, 117, 124, 132, 136, 145, 152, 161, 166, 181, 188, 192, 196, 205, 229, 238, 243, 259, 278, 284, 297, 311, 325, 338, 344, 353, 361, 364, 385, 405, 415, 433, 455, 460, 461, 475, 482, 501, 540, 556, 567, 585, 593, 612, 635, 639, 659, 684, 702, 820], "ζ = 3/2": [61, 75, 77, 85, 97, 103, 108, 112, 114, 126, 132, 132, 144, 149, 157, 161, 182, 186, 206, 207, 211, 216, 231, 248, 253, 257, 279, 309, 324, 329, 338, 344, 350, 354, 369, 384, 416, 423, 425, 439, 460, 465, 484, 486, 502, 536, 542, 558, 597, 606, 606, 636, 640, 661, 673, 707, 820]}, "(ζ, ζ, 0)": {"ζ = 0": [0, 0, 0, 93, 97, 97, 99, 110, 122, 129, 136, 140, 140, 169, 169, 175, 181, 194, 202, 202, 214, 228, 235, 245, 246, 266, 266, 300, 305, 343, 343, 343, 345, 355, 383, 398, 407, 412, 412, 454, 454, 458, 490, 494, 510, 537, 573, 576, 576, 592, 599, 625, 626, 681, 681, 699, 819], "ζ = 1/3*": [50, 66, 81, 85, 99, 104, 107, 108, 116, 124, 127, 134, 147, 149, 162, 170, 179, 188, 198, 206, 215, 220, 230, 245, 257, 260, 285, 296, 314, 323, 335, 350, 353, 357, 378, 398, 411, 414, 429, 444, 448, 470, 477, 495, 506, 530, 542, 569, 597, 603, 605, 628, 638, 666, 674, 706, 821], "ζ = 1/2": [61, 75, 77, 85, 97, 103, 108, 112, 114, 126, 132, 132, 144, 149, 157, 161, 182, 186, 206, 207, 211, 216, 231, 248, 253, 257, 279, 309, 324, 329, 338, 344, 350, 354, 369, 384, 416, 423, 425, 439, 460, 465, 484, 486, 502, 536, 542, 558, 597, 606, 606, 636, 640, 661, 673, 707, 820]}, "(0, 0, ζ)": {"ζ = 0": [0, 0, 0, 93, 93, 97, 97, 102, 122, 129, 136, 136, 140, 140, 169, 175, 175, 181, 197, 202, 202, 228, 237, 245, 245, 266, 266, 305, 305, 343, 343, 343, 355, 355, 381, 407, 412, 412, 454, 454, 458, 458, 490, 494, 494, 573, 573, 574, 576, 576, 599, 599, 625, 681, 681, 691, 819], "ζ = 3/4*": [74, 74, 79, 90, 93, 93, 107, 107, 124, 124, 126, 140, 140, 154, 156, 176, 176, 177, 192, 211, 211, 226, 240, 240, 275, 281, 281, 309, 309, 334, 334, 334, 358, 358, 364, 391, 402, 402, 446, 460, 460, 466, 478, 478, 501, 557, 557, 574, 574, 579, 618, 632, 632, 652, 694, 694, 818], "ζ = 3/2": [66, 66, 69, 88, 98, 108, 108, 115, 115, 131, 131, 138, 138, 140, 156, 156, 175, 182, 182, 202, 213, 216, 252, 252, 266, 269, 269, 294, 294, 336, 336, 338, 343, 349, 349, 395, 417, 421, 421, 449, 463, 463, 464, 464, 500, 557, 557, 572, 574, 574, 620, 647, 664, 664, 685, 685, 820]}}, "density_of_states": {"bin_width_cm-1": 50, "percent_of_modes": [1, 9, 13, 10, 9, 7, 7, 7, 7, 8, 4, 6, 5, 4, 1, 0, 2]}, "mean_frequency_cm-1": 335, "mean_frequency_by_element_cm-1": {"In": 166, "W": 182, "O": 432}, "debye_temperature_of_the_mean_frequency_K": 642, "widest_gap_cm-1": 110, "branch_groups": [{"branches": 56, "range_cm-1": [0, 707], "kinetic_energy_percent": {"O": 63, "In": 32}}, {"branches": 1, "range_cm-1": [817, 821], "kinetic_energy_percent": {"O": 100}}], "zero_point_energy_meV_per_atom": 62.3, "vibrational_free_energy_meV_per_atom": {"50 K": 62, "100 K": 60, "200 K": 50, "298 K": 31, "600 K": -61, "1000 K": -240}, "vibrational_entropy_J_per_K_mol_atoms": {"50 K": 1.6, "100 K": 5.8, "200 K": 14.2, "298 K": 21.3, "600 K": 36.5, "1000 K": 48.7}, "isochoric_heat_capacity_J_per_K_mol_atoms": {"50 K": 3.6, "100 K": 8.8, "200 K": 15.8, "298 K": 19.6, "600 K": 23.3, "1000 K": 24.3}, "isochoric_specific_heat_at_298_K_J_per_g_K": 0.349, "mean_on_site_force_constant_N_per_m": {"In": 254, "W": 523, "O": 204}, "rms_displacement_along_one_axis_at_298_K_Å": {"In": 0.071, "W": 0.059, "O": 0.084}, "rms_displacement_along_one_axis_at_0_K_Å": {"In": 0.034, "W": 0.027, "O": 0.056}, "rms_displacement_by_axis_at_298_K_Å": {"In": {"c": 0.069, "perpendicular to c": 0.073}, "W": {"c": 0.058, "perpendicular to c": 0.059}, "O": {"c": 0.078, "perpendicular to c": 0.086}}}, "structure": {"cell": {"a": 9.517, "c": 8.951}, "sites": [["In", "18f", 0.0331, 0.2492, 0.6442], ["W", "3a", 0, 0, 0], ["O", "18f", 0.0167, 0.1766, 0.8813], ["O", "18f", 0.0193, 0.2186, 0.3945]], "relaxed_in": "r²SCAN", "starting_structure": "a measured one from the Crystallography Open Database"}, "ground_state": {"method": "r²SCAN", "program": "dft", "energy_above_hull_meV_per_atom": 7, "magnetic_order": "none"}, "notes_on_the_results": {"notes": ["The optical frequencies at Γ are without the shift of the longitudinal modes, which takes none above the highest.", "The zone's boundary is listed only where a wave doubles the cell. The softest mode there has 67% of its kinetic energy on In and 26% on W, and moves the atoms mostly perpendicular to c."]}, "run_times": {"this_property": ["r²SCAN single point, 92 runs: from 7 s (19 atoms, 72 k-points) to 62 s (38 atoms, 36 k-points) on 16 vCPUs, summing to 28 min.", "r²SCAN DFPT permittivity and Born charges with their ground state (19 atoms, 81 k-points, further k-points of its own for the field's response): 29 s on 16 vCPUs (AMD EPYC).", "phonopy, phonon spectrum and thermal properties from given force constants (19 atoms): 4 s on 4 vCPUs (AMD EPYC).", "phonopy, phonon density of states from given force constants (19 atoms): 2 s on 4 vCPUs (AMD EPYC).", "phonopy, phonon dispersion from given force constants (19 atoms): 2 s on 4 vCPUs (AMD EPYC).", "Together these used 7.7 vCPU-hours."]}}